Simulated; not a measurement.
{"formula": "La2Zn2Si3", "space_group": "Cmcm", "property": "relaxed structure and formation energy", "method": {"name": "r²SCAN", "program": "dft", "known_error": "On alloys and other crystals with few anions or none in our tests, it missed measured formation enthalpies by 0.05 eV per atom and volumes by 1.5% on average. Its competing phases and elements may have used any of our builds. Put on one zero, their energies agreed within 0.13 meV per atom in nine of ten, but about one magnetic run in fifty ended in another state."}, "notes": ["A learned potential took the relaxation's first steps, and DFT finished it. No distortion of lower symmetry was looked for, except any that an order of spins or orbitals brings, so the crystal may be unstable against one.", "The hull is built from a list of measured and predicted phases of these elements, in the same method. Most of those were relaxed by a learned potential and then loosely by DFT, which in a few left the potential's cell as it was.", "The states at the Fermi level are averaged over about 0.1 eV.", "A label such as La1 counts that element's sites, in the structure's order.", "The formation energy is relative to double hcp La, hcp Zn and diamond Si.", "Our list of phases has no other structure of this formula, so none was compared."], "structure": {"cell": {"a": 4.383, "b": 18.91, "c": 6.95}, "sites": [["La", "4c", 0, 0.0486, 0.25], ["La", "4c", 0, 0.8373, 0.25], ["Zn", "8f", 0, 0.3251, 0.5694], ["Si", "4c", 0, 0.2146, 0.25], ["Si", "8f", 0, 0.4428, 0.0792]], "relaxed_in": "r²SCAN", "before_relaxation": {"source": "a calculated one from the Alexandria database", "space_group": "Cmcm", "cell": {"a": 4.41, "b": 18.869, "c": 6.941}, "sites": [["La", "4c", 0, 0.0493, 0.25], ["La", "4c", 0, 0.8391, 0.25], ["Zn", "8f", 0, 0.3219, 0.5653], ["Si", "4c", 0, 0.2155, 0.25], ["Si", "8f", 0, 0.4429, 0.0788]]}}, "values": {"formation_energy_eV_per_atom": -0.571, "energy_above_hull_meV_per_atom": 104, "cohesive_energy_eV_per_atom": 4.11, "band_gap_eV": 0.0, "states_at_fermi_level_per_eV_per_atom": 0.35, "unenhanced_sommerfeld_coefficient_mJ_per_K2_per_mol_of_atoms": 0.82, "density_g_per_cm3": 5.68, "volume_Å3_per_atom": 20.57, "magnetic_order": "none", "dimensions_of_bonding": 3, "is_polar": false, "nearest_neighbours_Å": {"Si–Si": 2.37, "Zn–Si": 2.45, "La–Zn": 3.13, "La–Si": 3.14}, "neighbours": {"La1": "9 Si (1 at 3.14, 4 at 3.17 and 4 at 3.19 Å), 4 Zn at 3.48 Å and 5 La (2 at 3.93, 1 at 3.99 and 2 at 4.09 Å)", "La2": "6 Zn (4 at 3.13 and 2 at 3.32 Å), 8 Si (6 at 3.19 and 2 at 3.61 Å) and 3 La (1 at 3.99 and 2 at 4.09 Å)", "Zn": "4 Si (1 at 2.45, 2 at 2.63 and 1 at 3.05 Å), 1 Zn at 2.51 Å and 5 La (2 at 3.13, 1 at 3.32 and 2 at 3.48 Å)", "Si1": "6 Zn (4 at 2.63 and 2 at 3.05 Å) and 5 La (1 at 3.14, 2 at 3.19 and 2 at 3.61 Å)", "Si2": "2 Si at 2.37 and 2.43 Å, 1 Zn at 2.45 Å and 6 La (2 at 3.17 and 4 at 3.19 Å)"}, "lowest_mixture_of_other_formulas": [{"formula": "La3Zn2Si4", "space_group": "C2/m", "share_of_atoms": 0.735, "formation_energy_eV_per_atom": -0.773, "structure_is_from": "Alexandria"}, {"formula": "La2Zn6Si3", "space_group": "P-62m", "share_of_atoms": 0.225, "formation_energy_eV_per_atom": -0.476, "structure_is_by_analogy": true}, {"formula": "Si", "share_of_atoms": 0.041}], "energy_above_that_mixture_meV_per_atom": 104}, "notes_on_the_results": {"notes": ["No lower state came from starting with parallel or opposed spins."]}, "run_times": {"relaxation_and_ground_state": ["The learned potential PET-MAD, first guess at the structure, which DFT may not use (14 atoms): 16 s on 4 vCPUs (AMD EPYC).", "r²SCAN single point, 3 runs (14 atoms): from 9 s (135 k-points, light settings) to 26 s (36 k-points, spin-polarised) on 4 vCPUs (Intel Xeon), summing to 45 s.", "r²SCAN single point, 9 runs: from 6 s (14 atoms, 135 k-points, spin-polarised, light settings) to 16 s (28 atoms, 60 k-points, spin-polarised, light settings) on 16 vCPUs, summing to 1.7 min.", "r²SCAN relaxation (14 atoms, 162 k-points, 7 steps): 16 s on 16 vCPUs (AMD EPYC).", "r²SCAN single point with band energies (14 atoms, 162 k-points, bands at 166 k-points): 11 s on 16 vCPUs (AMD EPYC).", "Together these used 39 vCPU-minutes."]}}